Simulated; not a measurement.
{"formula": "Rb4Ce3BiS8", "space_group": "R-3m", "property": "orbital make-up of the electronic states", "method": {"name": "r²SCAN+rVV10, with Löwdin's projections of the states", "program": "our DFT code", "known_error": "In our tests on 61 crystals, our DFT code and VASP agreed within 0.05 eV on a centre and 1 point on a share nine times in ten, but another choice of orbitals often changes a share by 10 to 60% of itself, and typically moves a centre by 0.1 eV, or by 0.3 for an early metal's d and 0.7 for a metal's p."}, "notes": ["Our DFT code projects the states on free atoms' orbitals, made orthogonal by Löwdin's method, and our own script averages over energy, so counts and shares are approximate.", "A shell's centre is the mean energy of the middle 80% of its filled states, over all its element's atoms, and its marks are the means around their 10% and 90% points. Its count includes its share of the bonds, so a formally empty shell has one too.", "Energies are from the valence-band top, and states are counted down to −12 eV, or −17 for Rb 4p, Ce 5d, Bi 6s, Bi 6p and S 3p. A shell may have gaps between its marks, so its centre is a mean and needn't be a level. Weight in a distant band can pull a mark far out, and the centre too.", "The shares of the highest filled and the lowest empty state are means over any states that are degenerate with them. Those within 0.3 eV can differ, since a flatter band nearby can outweigh that state.", "The rest of the states lies in shells that aren't named, such as most elements' outer s, or in no orbital, as between the atoms. Most metals' empty p shells aren't projected on, so their neighbours' counts and shares take in part of that weight.", "The d shell of Ce is wide enough to take in part of the neighbours' states, so its weight in the filled states can be too high.", "These states are calculated without spin–orbit coupling, which would split Bi 6p, Ce 4f and Rb 4p, and could mix or swap the make-up of the band edges.", "The remaining notes are on the crystal's structure and ground state.", "r²SCAN leaves the 4f electron of trivalent Ce at the Fermi level, which can make an insulator a metal. A partly filled 4f shell has several states in r²SCAN, and a calculation can end in one that is up to 0.1 eV per atom above the lowest.", "The ground state's two gaps alone don't show whether spin–orbit coupling has inverted the bands.", "With spin–orbit coupling a gap in r²SCAN+rVV10 is usually too narrow, unless the bands are inverted, so it needn't be nearer the real one than the gap without.", "r²SCAN+rVV10 can choose the wrong magnetic order, or give one to a crystal that really has none."], "caution": "The crystal's structure or ground state is in some doubt; see the notes after the results.", "structure": {"cell": {"a": 8.436, "c": 22.819}, "sites": [["Rb", "3a", 0, 0, 0], ["Rb", "9e", 0.5, 0, 0], ["Ce", "9d", 0.5, 0, 0.5], ["Bi", "3b", 0, 0, 0.5], ["S", "6c", 0, 0, 0.2331], ["S", "18h", 0.1677, 0.8323, 0.0997]], "relaxed_in": "r²SCAN+rVV10", "starting_structure": "a calculated one from the Alexandria database"}, "values": {"filled_shells": {"Rb 4p": {"electrons_per_atom": 6.0, "centre_eV": -11.86, "lower_mark_eV": -12.4, "upper_mark_eV": -11.6}, "Ce 5d": {"electrons_per_atom": 1.7, "centre_eV": null, "lower_mark_eV": null, "upper_mark_eV": -2.7}, "Ce 4f": {"electrons_per_atom": 1.2, "centre_eV": -0.31, "lower_mark_eV": -2.5, "upper_mark_eV": 0.0}, "Bi 6s": {"electrons_per_atom": 2.0, "centre_eV": -11.17, "lower_mark_eV": -14.0, "upper_mark_eV": -4.4}, "Bi 6p": {"electrons_per_atom": 2.1, "centre_eV": null, "lower_mark_eV": null, "upper_mark_eV": -4.1}, "S 3p": {"electrons_per_atom": 4.9, "centre_eV": -3.04, "lower_mark_eV": -4.3, "upper_mark_eV": -2.3}}, "shares_within_0.3_eV_of_the_valence_band_top_percent": {"Ce 4f": 99}, "shares_within_0.3_eV_of_the_conduction_band_bottom_percent": {"Ce 4f": 86, "Ce 5d": 7, "S 3p": 3, "Bi 6p": 1, "the rest": 4}, "shares_of_the_highest_filled_state_percent": {"Ce 4f": 100}, "shares_of_the_lowest_empty_state_percent": {"Ce 4f": 67, "Bi 6p": 18, "S 3p": 6, "the rest": 10}, "other_spins_edge_below_the_valence_band_top_eV": 0.03, "other_spins_edge_above_the_conduction_band_bottom_eV": 0.07, "top_and_bottom_have_opposite_spins": false}, "ground_state": {"method": "r²SCAN+rVV10", "program": "our DFT code", "energy_above_hull_meV_per_atom": 0, "magnetic_order": "ferrimagnetic", "kind_of_order_is_decided_in_this_method": false}, "notes_on_the_results": {"notes": ["Part of Ce 5d lies far down, among the s bands, which pull its lower mark down to −12.9 eV, and can pull its centre too, which comes out at −4.47 eV, so neither is given as a value.", "Part of Bi 6p lies far down, among the s bands, which pull its lower mark down to −12.1 eV, and can pull its centre too, which comes out at −5.22 eV, so neither is given as a value.", "The highest energy at which Rb 4p holds most of the states is −11.37 eV, and the next band begins 0.55 eV above that.", "The remaining notes are on the crystal's structure and ground state.", "The magnetic order is undecided, since the states that were compared may fill their orbitals differently.", "Beside the open 4f shell of trivalent Ce, the gap in r²SCAN+rVV10 usually opens at the 4f levels, and one of this size was typically a third of HSE06's in our tests."]}, "run_times": {"this_property": ["Our DFT code, r²SCAN+rVV10 single point with density of states (16 atoms, 5×5×5 k-mesh, 8×8×8 k-mesh for the density of states, spin-polarised): 4.4 min on 16 vCPUs (Intel Xeon)."]}}